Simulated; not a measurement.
{"formula": "BaAg2GeTeSe3", "space_group": "P1", "property": "infrared spectrum", "method": {"name": "r²SCAN+rVV10, from the harmonic vibrations at Γ and the Born charges, with the response to a field in r²SCAN", "program": "dft", "known_error": "In our tests of r²SCAN on 200 measured infrared and Raman lines of 41 crystals, half of the frequencies were within 1.6% and nine in ten within 7%, soft ones worst, but no intensity was compared with a measurement."}, "notes": ["By symmetry, the optical modes are 21A, seen in both Raman and infrared spectra.", "Only a few kinds of bond are examined in naming a mode's motion, so it may also stretch others.", "The lines are at their harmonic, transverse frequencies. Stability away from Γ wasn't calculated. Intensities are areas, averaged over directions and for a mole of the formula as it's written. A relative one has the largest as 100. Only the main shares of the kinetic energy are given.", "The values leave out spin–orbit coupling.", "The remaining notes are on the crystal's structure and ground state.", "r²SCAN+rVV10 puts Cu's and Ag's filled d levels too high, so such a compound's gap is typically 0.6 to 1.1 eV too narrow, and can close."], "caution": "Some of these results are doubtful; see the notes after them.", "values": {"infrared_active_lines": 21, "strongest_line_cm-1": null}, "structure": {"cell": {"a": 6.522, "b": 6.582, "c": 6.675, "alpha": 112.35, "beta": 114.11, "gamma": 100.65}, "sites": [["Ag", "1a", 0, 0, 0], ["Ag", "1a", 0.379, 0.3477, 0.0063], ["Ba", "1a", 0.2007, 0.6664, 0.531], ["Ge", "1a", 0.6655, 0.1412, 0.4871], ["Te", "1a", 0.0247, 0.5168, 0.9044], ["Se", "1a", 0.3093, 0.1692, 0.486], ["Se", "1a", 0.6575, 0.1313, 0.1251], ["Se", "1a", 0.7137, 0.8003, 0.5051]], "relaxed_in": "r²SCAN+rVV10", "starting_structure": "a calculated one from the Open Quantum Materials Database"}, "ground_state": {"method": "r²SCAN+rVV10", "program": "dft", "energy_above_hull_meV_per_atom": 25, "magnetic_order": "none"}, "notes_on_the_results": {"notes": ["In r²SCAN+rVV10 the least direct gap is only 0.17 eV, under our limit of 0.3 eV, below which the response to a field may not be converged. So the spectrum's numbers are only as calculated, and none but the number of lines counts as a value.", "The second strongest line, at 275 cm⁻¹, is 94% as strong as the strongest, so a small error could make them change places.", "The Born charges, as means over directions and each element's atoms, are 1.13 for Ag, 2.81 for Ba, 2.61 for Ge, −1.64 for Te and −2.02 for Se. A line's dipole needn't follow from the mean Born charges, since their principal values run from 0.47 to 1.56 for Ag, from −2.10 to −1.22 for Te and from −2.61 to −1.43 for Se.", "The highest longitudinal wave lies at 285 cm⁻¹."]}, "run_times": {"this_property": ["r²SCAN+rVV10 finite-difference Γ-point phonons with their ground state (8 atoms, 180 k-points): 5.8 min on 16 vCPUs (Intel Xeon).", "r²SCAN DFPT permittivity and Born charges with their ground state (8 atoms, 180 k-points, further k-points of its own for the field's response): 4.5 min on 16 vCPUs (Intel Xeon).", "Together these used 2.7 vCPU-hours."]}}